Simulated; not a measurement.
{"formula": "TbNiSb2", "space_group": "P4/nmm", "property": "relaxed structure and formation energy", "method": {"name": "r²SCAN", "program": "our DFT code", "known_error": "On compounds of trivalent lanthanides with 4f in the core in our tests, it missed measured volumes by 1.5% and five formation enthalpies by 0.1 eV per atom on average. Its competing phases and elements may have used one too. Put on one zero, their energies agreed within 0.13 meV per atom in nine of ten, but about one magnetic run in fifty ended in another state."}, "notes": ["A learned potential took the relaxation's first steps, and DFT finished it. No distortion of lower symmetry was looked for, except any that an order of spins or orbitals brings, so the crystal may be unstable against one.", "The values with spin–orbit coupling rest on a further run, with no atom moved. All the others leave it out. The coupling's change in the states at the Fermi level is from a coarse mesh of k-points, which in our tests left it up to 0.06 per eV per atom off.", "The hull is built from a list of measured and predicted phases of these elements, in the same method. Most of those were relaxed by a learned potential and then loosely by DFT, which in a few left the potential's cell as it was.", "The states at the Fermi level are averaged over about 0.1 eV.", "A label such as Sb1 counts that element's sites, in the structure's order.", "Our list of phases has no other structure of this formula, so none was compared.", "Tb is calculated as trivalent, with its 4f electrons held in the core, so their moment and levels are left out. Its PAW file is pslibrary's, regenerated with an added f projector that was set by agreement with VASP.", "Holding 4f in the core leaves false steps in formation energy from one lanthanide to the next. The energy above the hull mostly cancels these steps. A frozen 4f shell overstates the lanthanides' contraction. In our r²SCAN tests against measured cells, insulators' volumes were typically 2% too large with Pr or Nd and 1 to 2% too small with Dy to Tm, against 0.5% too large with Y, La or Lu.", "Its values with spin–orbit coupling are our DFT code's without it, plus the changes that VASP finds in r²SCAN, since our DFT code can't add it with our PAW files that hold 4f electrons in the core."], "structure": {"origin_choice": 2, "cell": {"a": 4.337, "c": 9.461}, "sites": [["Tb", "2c", 0.25, 0.25, 0.2389], ["Ni", "2a", 0.75, 0.25, 0], ["Sb", "2b", 0.75, 0.25, 0.5], ["Sb", "2c", 0.25, 0.25, 0.8629]], "relaxed_in": "r²SCAN", "before_relaxation": {"source": "a calculated one from the Materials Project", "space_group": "P4/nmm", "origin_choice": 2, "cell": {"a": 4.383, "c": 9.33}, "sites": [["Tb", "2c", 0.25, 0.25, 0.2405], ["Ni", "2a", 0.75, 0.25, 0], ["Sb", "2b", 0.75, 0.25, 0.5], ["Sb", "2c", 0.25, 0.25, 0.8598]]}}, "values": {"formation_energy_eV_per_atom": -0.773, "energy_above_hull_meV_per_atom": 58, "band_gap_eV": 0.0, "states_at_fermi_level_per_eV_per_atom": 0.55, "unenhanced_sommerfeld_coefficient_mJ_per_K2_per_mol_of_atoms": 1.3, "density_g_per_cm3": 8.6, "volume_Å3_per_atom": 22.25, "magnetic_order_without_4f_moments": "none", "formation_energy_with_spin_orbit_eV_per_atom": -0.769, "band_gap_with_spin_orbit_eV": 0.0, "states_at_fermi_level_with_spin_orbit_per_eV_per_atom": 0.55, "dimensions_of_bonding": 3, "is_polar": false, "nearest_neighbours_Å": {"Ni–Sb": 2.53, "Sb–Sb": 3.07, "Tb–Ni": 3.13}, "neighbours": {"Tb": "4 Ni at 3.13 Å and 8 Sb (4 at 3.21 and 4 at 3.29 Å) [1 more Sb at 3.56 Å]", "Ni": "4 Sb at 2.53 Å, 4 Ni at 3.07 Å and 4 Tb at 3.13 Å", "Sb1": "4 Sb at 3.07 Å and 4 Tb at 3.29 Å", "Sb2": "4 Ni at 2.53 Å and 4 Tb at 3.21 Å [1 more Tb at 3.56 Å]"}, "lowest_mixture_of_other_formulas": [{"formula": "NiSb", "space_group": "P6_3/mmc", "share_of_atoms": 0.5, "formation_energy_eV_per_atom": -0.255, "structure_is_from": "the Materials Project"}, {"formula": "TbSb", "space_group": "Fm-3m", "share_of_atoms": 0.5, "formation_energy_eV_per_atom": -1.407, "structure_is_from": "the Materials Project"}], "energy_above_that_mixture_meV_per_atom": 58}, "notes_on_the_results": {"notes": ["The formation energy is relative to hcp Tb (taken without spin, though weak 5d moments would lower it by about 20 meV per atom), ferromagnetic fcc Ni and rhombohedral Sb.", "The relaxed crystal is itself among the listed phases, one from the Materials Project, and the Materials Project or the COD lists a sample in its space group.", "No lower state came from starting with parallel or opposed spins."]}, "run_times": {"relaxation_and_ground_state": ["Our DFT code, r²SCAN single point, 10 runs: from 9 s (8 atoms, 192 k-points, light settings) to 29 s (16 atoms, 98 k-points, spin-polarised, light settings) on 4 vCPUs (AMD EPYC), summing to 2.6 min.", "Our DFT code, r²SCAN single point, 2 runs (16 atoms, spin-polarised, light settings): 16 s (96 k-points) and 22 s (100 k-points) on 16 vCPUs (AMD EPYC).", "Our DFT code, r²SCAN relaxation (8 atoms, 216 k-points, 6 steps): 19 s on 4 vCPUs (AMD EPYC).", "Our DFT code, r²SCAN relaxation (8 atoms, 486 k-points, 4 steps): 12 s on 16 vCPUs (AMD EPYC).", "Our DFT code, r²SCAN single point with band energies (8 atoms, 294 k-points, bands at 126 k-points): 20 s on 4 vCPUs (AMD EPYC)."]}}